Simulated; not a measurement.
{"formula": "VF3·3H2O", "space_group": "R3m", "property": "electric field gradients and quadrupole couplings", "method": {"name": "r²SCAN+U+rVV10 (U = 1 eV on V)", "program": "dft", "known_error": "In our tests on 74 crystals, none a known magnet or with a U, 83 quadrupole couplings lay typically 10% from the measured ones, but small ones can be far off, and in four salts with nearly degenerate d orbitals Fe's Mössbauer splittings were mostly 1.6 to 3 times too large."}, "notes": ["The gradients are for atoms at rest. Vzz is the tensor's principal value of largest size. A coupling is the size of eQVzz/h, for the isotope's tabulated quadrupole moment Q (Stone, IAEA, INDC(NDS)-0833, 2021).", "The gradients are those of the magnetic state, whose order, uneven filling of the orbitals or slight distortion can give a site a gradient or an asymmetry that the structure's symmetry forbids. Where it makes a site's atoms differ, the largest is given. An NQR line leaves out the hyperfine field of that order, which would split it.", "Our tests had no ²H. Where water or a CH₃, NH₃ or NH₄ group turns, a measured coupling is an average, and can be far smaller.", "The remaining notes are on the crystal's structure and ground state.", "In our tests on oxides, the gap in r²SCAN with a U missed measured ones by 0.5 eV on average, and was about as often too wide as too narrow.", "r²SCAN+U+rVV10 can choose the wrong magnetic order, or give one to a crystal that really has none."], "caution": "The crystal's structure or ground state is in some doubt; see the notes after the results.", "structure": {"cell": {"a": 7.259, "c": 7.666}, "sites": [["V", "3a", 0, 0, 0], ["O", "9b", 0.1308, 0.8692, 0.1509], ["H", "18c", 0.0618, 0.3476, 0.1691], ["F", "9b", 0.2053, 0.7947, 0.5272]], "relaxed_in": "r²SCAN+U+rVV10 (U = 1 eV on V)", "starting_structure": "a calculated one from the Materials Project"}, "values": {"sites": {"V": {"Vzz_1e21_V_per_m2": 8.63, "asymmetry": 0.0, "Vzz_axis": "along c", "isotope": "51V", "quadrupole_coupling_size_MHz": 10.8, "highest_NQR_line_MHz": 2.32}, "O": {"Vzz_1e21_V_per_m2": -13.6, "asymmetry": 0.61, "isotope": "17O", "quadrupole_coupling_size_MHz": 8.39, "highest_NQR_line_MHz": 2.37}, "H": {"Vzz_1e21_V_per_m2": 3.13, "asymmetry": 0.15, "isotope": "2H", "quadrupole_coupling_size_MHz": 0.216, "highest_NQR_line_MHz": 0.17}, "F": {"Vzz_1e21_V_per_m2": 5.71, "asymmetry": 0.5}}}, "ground_state": {"method": "r²SCAN+U+rVV10", "program": "dft", "energy_above_hull_meV_per_atom": 0, "magnetic_order": "antiferromagnetic", "kind_of_order_is_decided_in_this_method": false}, "notes_on_the_results": {"notes": ["By Löwdin's projections, V's d orbitals hold 3.11 electrons, and dxy + dx²−y² − (dxz + dyz)/2 − dz² is +0.52, with z along the axis of Vzz. These counts move charge from anions to cations, so they compare only between sites with like neighbours, and to about 0.03 electron. A positive imbalance makes Vzz more positive, but uneven p orbitals, which aren't counted, often outweigh it.", "The remaining notes are on the crystal's structure and ground state.", "The magnetic order is undecided, since the lowest states are too close to rank with confidence.", "The gap depends on the order: in r²SCAN+U+rVV10 and on the same k-points, another state, with a net moment of 2.0 μB per formula unit, has a gap that is 0.16 eV narrower.", "The electrons with a U may settle in several states, and this is the lowest that a search found in this cell."]}, "run_times": {"this_property": ["r²SCAN+U+rVV10 single point with electric field gradients (26 atoms, 175 k-points, spin-polarised): 15 s on 16 vCPUs (AMD EPYC).", "r²SCAN+U+rVV10 single point (26 atoms, 175 k-points, spin-polarised): 20 s on 16 vCPUs (AMD EPYC).", "Together these used 9.3 vCPU-minutes."]}}